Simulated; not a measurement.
{"formula": "SrEuGe2N4", "space_group": "I-4", "property": "relaxed structure and formation energy", "method": {"name": "r²SCAN", "program": "dft", "known_error": "On compounds other than oxides and halides in our tests, it missed measured formation enthalpies by 0.06 eV per atom and volumes by 1.6% on average. Its competing phases and elements may have used any of our builds. Put on one zero, their energies agreed within 0.13 meV per atom in nine of ten, but about one magnetic run in fifty ended in another state."}, "notes": ["A learned potential took the relaxation's first steps, and DFT finished it. No distortion of lower symmetry was looked for, except any that an order of spins or orbitals brings, so the crystal may be unstable against one.", "The hull is built from a list of measured and predicted phases of these elements, in the same method. Most of those were relaxed by a learned potential and then loosely by DFT, which in a few left the potential's cell as it was.", "A label such as Ge1 counts that element's sites, in the structure's order.", "Our list of phases has no other structure of this formula, so none was compared.", "r²SCAN can make the volume of a compound of divalent Eu 5% too small.", "r²SCAN can choose the wrong magnetic order, or give one to a crystal that really has none."], "values": {"formation_energy_eV_per_atom": -0.707, "energy_above_hull_meV_per_atom": 37, "cohesive_energy_eV_per_atom": 4.57, "band_gap_eV": 0.74, "gap_is_direct": false, "least_direct_gap_eV": 0.76, "density_g_per_cm3": 6.44, "volume_Å3_per_atom": 14.2, "magnetic_order": "ferromagnetic", "kind_of_order_is_decided_in_this_method": true, "net_moment_μB_per_formula_unit": 7.0, "dimensions_of_bonding": 3, "is_polar": false, "nearest_neighbours_Å": {"Ge–N": 1.87, "Eu–N": 2.57, "Sr–N": 2.58}, "neighbours": {"Sr": "8 N (4 at 2.58 and 4 at 3.15 Å)", "Eu": "8 N (4 at 2.57 and 4 at 3.16 Å)", "Ge1": "4 N at 1.87 Å [GeN₄ tetrahedron, angles 103 to 122°]", "Ge2": "4 N at 1.88 Å [GeN₄ tetrahedron, angles 103 to 123°]", "N": "2 Ge at 1.87 and 1.88 Å (126° apart), 2 Eu at 2.57 and 3.16 Å and 2 Sr at 2.58 and 3.15 Å"}, "shortest_distances_of_other_pairs_Å": {"Sr–Eu": 3.34, "Sr–Ge": 3.34, "Eu–Ge": 3.34, "Ge–Ge": 3.34}, "lowest_mixture_of_other_formulas": [{"formula": "SrGeN2", "space_group": "C2/c", "share_of_atoms": 0.458, "formation_energy_eV_per_atom": -0.735, "structure_is_from": "Alexandria"}, {"formula": "Eu2GeN3", "space_group": "C2/c", "share_of_atoms": 0.375, "formation_energy_eV_per_atom": -0.952, "structure_is_by_analogy": true}, {"formula": "SrGe6N8", "space_group": "Imm2", "share_of_atoms": 0.156, "formation_energy_eV_per_atom": -0.326, "structure_is_by_analogy": true}, {"formula": "Ge", "share_of_atoms": 0.01}], "energy_above_that_mixture_meV_per_atom": 37}, "structure": {"cell": {"a": 5.63, "c": 7.17}, "sites": [["Sr", "2a", 0, 0, 0], ["Eu", "2c", 0, 0.5, 0.25], ["Ge", "2b", 0, 0, 0.5], ["Ge", "2d", 0, 0.5, 0.75], ["N", "8g", 0.1521, 0.2489, 0.6259]], "relaxed_in": "r²SCAN", "before_relaxation": {"source": "a calculated one from the Open Quantum Materials Database", "space_group": "I-4", "cell": {"a": 5.616, "c": 7.087}, "sites": [["Sr", "2a", 0, 0, 0], ["Eu", "2c", 0, 0.5, 0.25], ["Ge", "2b", 0, 0, 0.5], ["Ge", "2d", 0, 0.5, 0.75], ["N", "8g", 0.1584, 0.2466, 0.6282]]}}, "notes_on_the_results": {"notes": ["Through its 8 N, Sr shares faces with 4 Eu, edges with 6 Ge, and corners with 8 Sr, 4 Eu and 4 Ge. Through its 8 N, Eu shares faces with 4 Sr, edges with 6 Ge, and corners with 4 Sr, 8 Eu and 4 Ge. Through its 4 N, Ge1 shares edges with 2 Sr and 4 Eu, and corners with 4 Sr and 4 Ge (Ge–N–Ge 126°). Through its 4 N, Ge2 shares edges with 4 Sr and 2 Eu, and corners with 4 Eu and 4 Ge (Ge–N–Ge 126°).", "The formation energy is relative to fcc Sr (ferromagnetic in r²SCAN, unlike the real metal; the moments lower that metal by about 8 meV per Sr atom), distorted bcc Eu (antiferromagnetic in r²SCAN), diamond Ge and N₂ molecules.", "The band gap is indirect, from the zone-boundary point k = (0.5, 0.5, 0) to Γ. Both edges of the gap belong to the majority spin. The least direct gap within one spin lies at Γ. r²SCAN puts europium's filled 4f states too high, so the real gap may be much wider than r²SCAN's. Here k is in the reciprocal axes of the conventional cell."]}, "run_times": {"relaxation_and_ground_state": ["The learned potential PET-OMat, first guess at the structure, which DFT may not use (8 atoms): 9 s on 4 vCPUs (AMD EPYC).", "r²SCAN single point, 7 runs (spin-polarised): from 6 s (8 atoms, 72 k-points) to 27 s (8 atoms, 7×7×7 k-mesh) on 4 vCPUs, summing to 2.0 min.", "r²SCAN single point, 7 runs (spin-polarised): from 11 s (32 atoms, 64 k-points, light settings) to 65 s (16 atoms, 256 k-points) on 16 vCPUs, summing to 3.8 min.", "r²SCAN relaxation (8 atoms, 192 k-points, spin-polarised, 4 steps): 11 s on 16 vCPUs (Intel Xeon).", "r²SCAN single point with band energies (8 atoms, 8×8×8 k-mesh, bands at 149 k-points, spin-polarised): 15 s on 16 vCPUs (AMD EPYC).", "r²SCAN single point with band energies (8 atoms, 8×8×8 k-mesh, bands at 8 k-points, spin-polarised): 18 s on 4 vCPUs (AMD EPYC).", "Together these used 77 vCPU-minutes."]}}